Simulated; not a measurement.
{"formula": "Tl3La2DyTe6", "space_group": "C2/m", "property": "effective masses", "method": {"name": "r²SCAN+rVV10 without spin–orbit coupling or phonons, as the bare bands' conductivity masses, averaged over each edge's carriers at 300 K", "program": "Our DFT code and BoltzTraP2 26.3.1", "known_error": "We have no test with 4f electrons in the core, and in our tests against HSE06 with spin–orbit coupling, r²SCAN's mean masses were 8% off for the electrons of 12 semiconductors and 13% off for the holes of nine, which were mostly too light."}, "notes": ["A carrier's mass is the harmonic mean over directions.", "The distance to the next band is the least at one k-point, among the states within 0.1 eV of the edge.", "Spin–orbit coupling on its heavy atoms can change the masses markedly.", "Real 4f levels, which are left out, can lie within the gap, and then take the place of a band edge.", "Coordinates of k are in the reciprocal axes of the conventional cell.", "The remaining notes are on the crystal's structure and ground state.", "Dy is calculated as trivalent, with its 4f electrons held in the core, so their moment and levels are left out. Its PAW file is pslibrary's, regenerated with an added f projector that was set by agreement with VASP.", "Without spin–orbit coupling, a narrow gap in r²SCAN+rVV10 of a compound of Sb, Te, Hg or Tl can be too wide as well as too narrow.", "The ground state's values with spin–orbit coupling are our DFT code's without it, plus the changes that VASP finds in r²SCAN, since our DFT code can't add it with our PAW files that hold 4f electrons in the core."], "values": {"electron_mass_mₑ": 0.83, "electron_masses_by_direction_mₑ": {"along a": 0.5, "along b": 0.86, "normal to the ab plane": 2.2}, "electron_density_of_states_mass_mₑ": 2.8, "effective_density_of_conduction_states_at_300_K_per_cm3": 1.2e+20, "conduction_bottom_at": "zone-boundary point k = (0.5, 0.5, −0.5)", "distance_to_the_next_conduction_band_eV": 0.16, "hole_mass_mₑ": 0.27, "hole_masses_by_direction_mₑ": {"at 2° from the normal to the ab plane": 0.22, "across that direction": 0.31}, "hole_density_of_states_mass_mₑ": 0.26, "effective_density_of_valence_states_at_300_K_per_cm3": 3.4e+18, "valence_top_at": "zone-boundary point k = (0, 0, 0.5)", "distance_to_the_next_valence_band_eV": 0.85}, "structure": {"cell": {"a": 7.894, "b": 13.664, "c": 8.469, "beta": 108.09}, "sites": [["Tl", "2a", 0, 0, 0], ["Tl", "4g", 0, 0.3301, 0], ["La", "4h", 0, 0.1662, 0.5], ["Dy", "2d", 0, 0.5, 0.5], ["Te", "4i", 0.2538, 0, 0.7245], ["Te", "8j", 0.2341, 0.3393, 0.7207]], "relaxed_in": "r²SCAN+rVV10", "starting_structure": "a calculated one from the Alexandria database"}, "ground_state": {"method": "r²SCAN+rVV10", "program": "our DFT code", "energy_above_hull_meV_per_atom": 4, "magnetic_order_without_4f_moments": "none"}, "run_times": {"this_property": ["Our DFT code, r²SCAN+rVV10 single point with band energies, 6 runs (12 atoms, 3×3×3 k-mesh): from 6 s (bands at 46 k-points) to 54 s (bands at 320 k-points) on 16 vCPUs, summing to 2.8 min.", "BoltzTraP2, band interpolation and Boltzmann transport (12 atoms, 4 bands, 605 irreducible k-points): 18 s on 4 vCPUs (AMD EPYC).", "Together these used 46 vCPU-minutes."]}}